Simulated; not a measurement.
{"formula": "ErCu3Fe4O12", "space_group": "Im-3", "property": "lattice thermal conductivity", "of": {"temperature_K": 600}, "method": {"name": "the phonons' Boltzmann equation with three-phonon, four-phonon and isotope scattering but none by spins, and wave-like tunnelling between branches, on forces from r²SCAN+U", "program": "Our DFT code, phono3py 4.13 and FourPhonon 1.3, with our own scripts for the force constants", "known_error": "In our tests near 300 K, some in PBEsol, crystals that were too anharmonic for this method or had imaginary modes came out at 0.3 to 4 times the measured value."}, "notes": ["The forces are those of the antiferromagnetic state that was calculated, at 0 K. Heat that the spins carry is left out, and so is their scattering of phonons. That scattering would lower the lattice's part, above all where the spins are disordered. In our test at 300 K, MnF₂, MnO and MnTe, and NiO and Fe₂O₃ with a U, came out at 0.7 to 1.4 times their measured conductivities, but Cr₂O₃ at 3.4 times.", "Wavevectors q are in the reciprocal axes of the conventional cell.", "Our tests of these vibrations against measurement had no crystal with a partly filled 4f shell in the core.", "The remaining notes are on the crystal's structure and ground state.", "The measured crystal that matches it was made under high pressure, and may be only metastable at normal pressure.", "Er is calculated as trivalent, with its 4f electrons held in the core, so their moment and levels are left out. Its PAW file is pslibrary's, regenerated with an added f projector that was set by agreement with VASP.", "r²SCAN binds monovalent Cu in oxides too weakly against divalent Cu and the metal, by about 0.1 eV for each Cu atom in our test against measurement. So it makes Cu₂O unstable against CuO and Cu, though the real one is stable.", "In our tests on oxides, the gap in r²SCAN with a U missed measured ones by 0.5 eV on average, and was about as often too wide as too narrow.", "r²SCAN+U can choose the wrong magnetic order, or give one to a crystal that really has none."], "caution": "Some of these results are doubtful; see the notes after them.", "structure": {"cell": {"a": 7.353}, "sites": [["Er", "2a", 0, 0, 0], ["Cu", "6b", 0, 0.5, 0.5], ["Fe", "8c", 0.25, 0.25, 0.25], ["O", "24g", 0, 0.1643, 0.3075]], "relaxed_in": "r²SCAN+U (U = 2.5 eV on Fe)", "starting_structure": "a measured one from the Crystallography Open Database"}, "values": {"conductivity_W_per_m_K": null}, "ground_state": {"method": "r²SCAN+U", "program": "our DFT code", "energy_above_hull_meV_per_atom": 33, "magnetic_order_without_4f_moments": "antiferromagnetic"}, "notes_on_the_results": {"notes": ["The conductivity isn't settled, since at 600 K the calculated widths of its phonons are on average 10.3% of their frequencies, and we trust this perturbation theory only up to 8%. The fitted force constants give no imaginary phonon.", "The solution itself came to 1.39 W/(m K), as a mean over directions. That and the figures below may be far off, and count as no values. In our tests, crystals that were too anharmonic mostly came out at 0.4 to 0.9 times their measured conductivities, but CuI at 4 times. The force constants were fitted to the forces in 26 randomly displaced supercells, with Born charges found by perturbation theory in our DFT code with PBEsol+U, on the crystal as relaxed in that, with a U of 3.5 eV on Fe.", "The heat capacity is 3.87 MJ/(m³ K). In displacements as large as classical thermal motion's, the cubic forces are 20% of the harmonic ones. The strongest bonds set that figure, which says little of a loosely held atom. Over all the modes, most of which carry little heat, the phonons' widths are on average 10.3% of their frequencies. Four-phonon collisions make 21% of the scattering of those that carry the heat.", "Half of the heat is carried by phonons below 192 cm⁻¹, and nine tenths below 557, in a spectrum that reaches 640. Half is carried by free paths of over 0.56 nm, in modes that hold 7.9% of the heat capacity. Half is carried by phonons that are faster than 1.9 km/s, and half by those that live longer than 0.30 ps. These medians follow whichever modes still carry the heat, so more scattering can raise them.", "By frequency, in steps of 100 cm⁻¹ from zero, the shares of the heat are 23, 28, 20, 6, 4 and 15%, with 4% above 600. By branch, counted from the lowest at each wavevector, the first 6 carry 3, 3, 1, 9, 9 and 12%, and the other 54 together 63%.", "These are the 8 modes with the largest shares of the heat on this mesh of 343 wavevectors, each with its number of equivalent wavevectors, its frequency, speed and lifetime, and their joint share: branch 6 at q = (1/7, 1/7, 0), ×12, 75 cm⁻¹, 6.0 km/s, 0.59 ps, 4.8%; branch 6 at q = (2/7, 1/7, 1/7), ×24, 120 cm⁻¹, 6.5 km/s, 0.23 ps, 3.3%; branch 11 at q = (2/7, 2/7, 2/7), ×8, 165 cm⁻¹, 5.5 km/s, 0.72 ps, 2.1%; branch 6 at q = (2/7, 2/7, 0), ×12, 135 cm⁻¹, 5.7 km/s, 0.30 ps, 1.5%; branch 15 at q = (3/7, 3/7, 2/7), ×24, 205 cm⁻¹, 3.4 km/s, 0.43 ps, 1.4%; branch 5 at q = (2/7, 1/7, 1/7), ×24, 71 cm⁻¹, 3.3 km/s, 0.34 ps, 1.3%; branch 4 at q = (2/7, 1/7, 1/7), ×24, 69 cm⁻¹, 3.5 km/s, 0.30 ps, 1.2%; branch 5 at q = (2/7, 2/7, 0), ×12, 80 cm⁻¹, 3.4 km/s, 0.58 ps, 1.1%. The modes nearest Γ also stand for the longer waves that the mesh misses, so their shares, and those of the lowest frequencies, depend on the mesh. The four-phonon rates are sampled at random, so the lifetime and share of a mode that is scattered mostly that way can be far off.", "It would be 14% higher without four-phonon scattering, 1% higher with one isotope of each element, and the same by relaxation times. Tunnelling between modes gives 58% of it, or 0.81 W/(m K), which is left out of the shares of the heat above. In grains of 100 nm, whose walls scatter every phonon, it is 1.38 W/(m K), or 99% as much. That includes 0.81 W/(m K) of tunnelling, which was calculated again with the walls' scattering added to the modes' widths. Of the heat in those grains, tunnelling aside, half is carried below 195 cm⁻¹ and nine tenths below 557, and the lowest three branches carry 7%. Tunnelling isn't calculated again for the mean values without four-phonon scattering and with one isotope of each element, but is held at 0.81 W/(m K).", "By the fitted force constants, the lowest optical mode at Γ is 38 cm⁻¹, with 67% of its kinetic energy on Er, 12% on Fe, 12% on O and 10% on Cu; and the lowest mode of the waves that double the cell, at N, is 44 cm⁻¹, moving the atoms mostly across the wavevector, with 91% of its kinetic energy on Er. Under 40 cm⁻¹ the fit can be off by tens of cm⁻¹, and can hide a weak instability. A mode can be low because its atoms are heavy, so these shares needn't show which atom is held most loosely.", "At 600 K its phonons are strongly damped. Heat then also shifts their frequencies, which is left out, and can change the value by a third or more. The 4f levels of Er, which scatter phonons and hold heat in a real crystal, are left out.", "A separate calculation of its harmonic spectrum, by frozen waves, found no imaginary mode at its own wavevectors."]}, "run_times": {"this_property": ["Drawing of randomly displaced supercells: 2 s on 4 vCPUs (AMD EPYC).", "Our DFT code, r²SCAN+U single point, 30 runs (spin-polarised): from 57 s (160 atoms, 4 k-points) to 6.6 min (200 atoms, 12 k-points) on 16 vCPUs, summing to 67 min.", "Our DFT code, PBEsol+U single point (40 atoms, 3×3×3 k-mesh, spin-polarised): 23 s on 4 vCPUs (AMD EPYC).", "Our DFT code, PBEsol+U single point, 2 runs (40 atoms, spin-polarised): 15 s (5×5×5 k-mesh) and 19 s (128 k-points) on 16 vCPUs (AMD EPYC).", "Our DFT code, PBEsol+U relaxation (40 atoms, 54 k-points, spin-polarised, 6 steps): 62 s on 16 vCPUs (AMD EPYC).", "Our DFT code, PBEsol+U single point with band energies, 2 runs (40 atoms, 5×5×5 k-mesh, spin-polarised): 27 s (bands at 19 k-points) and 38 s (bands at 37 k-points) on 16 vCPUs (AMD EPYC).", "Our DFT code, PBEsol+U DFPT permittivity and Born charges with their ground state (40 atoms, 5×5×5 k-mesh, 8×8×8 k-mesh for the field's response in a reduced basis, spin-polarised): 6.3 min on 32 vCPUs (AMD EPYC).", "phono3py and FourPhonon, phonon Boltzmann transport with three-phonon scattering and randomly sampled four-phonon processes, after a fit of force constants to given forces (20 atoms, 343 three-phonon q-points): 91 s on 16 vCPUs (AMD EPYC).", "Together these used 22 vCPU-hours."]}}